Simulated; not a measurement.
{"formula": "ScMgPtIn", "space_group": "F-43m", "property": "relaxed structure and formation energy", "method": {"name": "r²SCAN", "program": "our DFT code", "known_error": "On alloys and other crystals with few anions or none in our tests, it missed measured formation enthalpies by 0.05 eV per atom and volumes by 1.5% on average. Its competing phases and elements may have used any of our builds. Put on one zero, their energies agreed within 0.13 meV per atom in nine of ten, but about one magnetic run in fifty ended in another state."}, "notes": ["A learned potential took the relaxation's first steps, and DFT finished it. No distortion of lower symmetry was looked for, except any that an order of spins or orbitals brings, so the crystal may be unstable against one.", "The values with spin–orbit coupling rest on a further run, with no atom moved. All the others leave it out. In our tests on six compounds, our DFT code and VASP differed by 0.01 eV per atom on average in the coupling's effect on the formation energy.", "The hull is built from a list of measured and predicted phases of these elements, in the same method. Most of those were relaxed by a learned potential and then loosely by DFT, which in a few left the potential's cell as it was.", "In our tests the cohesive energies of 22 transition metals missed by 0.4 eV per atom on average, and a compound carries its elements' errors in proportion.", "The states at the Fermi level are averaged over about 0.1 eV.", "The formation energy is relative to hcp Sc (ferromagnetic in r²SCAN, unlike the real metal; the moments lower that metal by about 40 meV per Sc atom), hcp Mg, fcc Pt and tetragonal In.", "Our list of phases has no other structure of this formula, so none was compared."], "structure": {"cell": {"a": 6.695}, "sites": [["Sc", "4a", 0, 0, 0], ["Mg", "4b", 0.5, 0.5, 0.5], ["Pt", "4c", 0.25, 0.25, 0.25], ["In", "4d", 0.75, 0.75, 0.75]], "relaxed_in": "r²SCAN", "before_relaxation": {"source": "a calculated one from the Alexandria database", "space_group": "F-43m", "cell": {"a": 6.731}, "sites": [["Sc", "4a", 0, 0, 0], ["Mg", "4b", 0.5, 0.5, 0.5], ["Pt", "4c", 0.25, 0.25, 0.25], ["In", "4d", 0.75, 0.75, 0.75]]}}, "values": {"formation_energy_eV_per_atom": -0.73, "energy_above_hull_meV_per_atom": 115, "cohesive_energy_eV_per_atom": 4.18, "band_gap_eV": 0.0, "states_at_fermi_level_per_eV_per_atom": 0.49, "unenhanced_sommerfeld_coefficient_mJ_per_K2_per_mol_of_atoms": 1.15, "density_g_per_cm3": 8.39, "volume_Å3_per_atom": 18.75, "magnetic_order": "none", "formation_energy_with_spin_orbit_eV_per_atom": -0.716, "band_gap_with_spin_orbit_eV": 0.0, "states_at_fermi_level_with_spin_orbit_per_eV_per_atom": 0.48, "dimensions_of_bonding": 3, "is_polar": false, "nearest_neighbours_Å": {"Mg–Pt": 2.9, "Sc–In": 2.9, "Sc–Pt": 2.9}, "neighbours": {"Sc": "4 In at 2.90 Å, 4 Pt at 2.90 Å and 6 Mg at 3.35 Å", "Mg": "4 Pt at 2.90 Å, 4 In at 2.90 Å and 6 Sc at 3.35 Å", "Pt": "4 Sc at 2.90 Å, 4 Mg at 2.90 Å and 6 In at 3.35 Å", "In": "4 Sc at 2.90 Å, 4 Mg at 2.90 Å and 6 Pt at 3.35 Å"}, "lowest_mixture_of_other_formulas": [{"formula": "Sc3Pt2In3", "space_group": "P-62m", "share_of_atoms": 0.667, "formation_energy_eV_per_atom": -0.958, "structure_is_from": "OQMD"}, {"formula": "Mg3Pt", "space_group": "P6_3cm", "share_of_atoms": 0.333, "formation_energy_eV_per_atom": -0.62, "structure_is_from": "the Materials Project"}], "energy_above_that_mixture_meV_per_atom": 115}, "notes_on_the_results": {"notes": ["No lower state came from starting with parallel or opposed spins."]}, "run_times": {"relaxation_and_ground_state": ["The learned potential PET-MAD, first guess at the structure, which DFT may not use (4 atoms): 12 s on 4 vCPUs (Intel Xeon).", "Our DFT code, r²SCAN single point, 8 runs: from 7 s (4 atoms, 432 k-points, light settings) to 35 s (8 atoms, 216 k-points, spin-polarised, light settings) on 4 vCPUs (Intel Xeon), summing to 2.1 min.", "Our DFT code, r²SCAN relaxation, 2 runs (4 atoms, 4 steps): 12 s (8×8×8 k-mesh) and 27 s (14×14×14 k-mesh) on 4 vCPUs (Intel Xeon).", "Our DFT code, r²SCAN single point with band energies (4 atoms, 9×9×9 k-mesh, bands at 108 k-points): 11 s on 4 vCPUs (Intel Xeon).", "Our DFT code, r²SCAN single point with density of states (4 atoms, 12×12×12 k-mesh): 12 s on 4 vCPUs (Intel Xeon).", "Our DFT code, r²SCAN+SOC single point with density of states (4 atoms, 12×12×12 k-mesh): 8 s on 16 vCPUs (Intel Xeon).", "Together these used 16 vCPU-minutes."]}}